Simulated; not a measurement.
{"title": "Selective deposition: TaCl₅ [tantalum pentachloride] on a layer of the inhibitor SiMe₃(NMe₂) [(dimethylamino)trimethylsilane] on methylated amorphous SiO₂ (a model of SiOCH), with 2.8 Si–CH₃ and 1.4 OH per nm²", "layer": {"each_molecule_binds_by": "SiMe₃(NMe₂) + H* → SiC₃H₉* + C₂H₇N", "molecules_in_the_full_cell": 1, "molecules_per_nm2": 0.7, "note": "The layer is taken as given here, whether or not it would form and last at a process's temperature."}, "notation": "A star marks what is bound to the surface, and an inhibitor's group is written as its formula in square brackets.", "series": [{"series": "Selective deposition: TaCl₅ [tantalum pentachloride] on a layer of SiMe₃(NMe₂) [(dimethylamino)trimethylsilane] on each surface", "what_changes": "the surface"}, {"series": "Selective deposition: each precursor on a layer of SiMe₃(NMe₂) [(dimethylamino)trimethylsilane] on methylated amorphous SiO₂ (a model of SiOCH), with 2.8 Si–CH₃ and 1.4 OH per nm²", "what_changes": "the precursor"}, {"series": "Selective deposition: TaCl₅ [tantalum pentachloride] on a layer of each inhibitor on methylated amorphous SiO₂ (a model of SiOCH), with 2.8 Si–CH₃ and 1.4 OH per nm²", "what_changes": "the inhibitor"}], "method": {"slab": "The slab was cut from a glass that the learned potential PET-MAD-S 1.6 quenched from the melt, and that r²SCAN+rVV10 relaxed to zero stress. Its lower part is held, and the cut bonds there are capped with H or OH. That potential chose which silanols to condense, and CH₃ then took the place of four of the six OH that were left. One OH lies in the open, and the other is sheltered, on a Si that also bears a CH₃. r²SCAN+rVV10 relaxed that, and found none of a learned potential's annealed forms lower. Learned potentials proposed the layer's packing. For this record DFT relaxed all but the 34 held atoms of the slab's 121 (Si₃₀C₇H₂₈O₅₆), in a periodic cell of 12.05 by 12.04 Å at 91° (1.45 nm²) that is 27.5 Å high.", "dft": "Plane-wave PAW DFT, with a cutoff of 540 eV (around which the plane waves fade out), the Γ point alone, Gaussian smearing of 0.01 eV and a dipole correction. Each gas is one molecule in a box, at the same cutoff. Structures were converged on r²SCAN+rVV10's own forces, to 0.05 eV/Å, or at worst 0.1, unless a doubt says otherwise, by our optimiser, in which a learned potential only chooses the next point. Each energy is then a single point with a search for lower electronic states, magnetic ones included. The values in HSE06-D3(BJ), optB88-vdW, rev-vdW-DF2 and ωB97M-V are such single points on r²SCAN+rVV10's structures, and not those methods' own minima or saddles.", "search": "The structures were proposed by the potential PET-MAD (PET-MAD-S 1.6, learned from r²SCAN without spin), with D3(BJ) added. For binding, the whole precursor was dropped on the layer from up to 32 starts, and the lowest were briefly annealed with the layer. A reaction's own start counts as bound too, unless the potential's way in to it has a hump that would hinder it. A lower start behind such a hump is noted, or listed as a reaction if it binds by over 1.8 eV. Each search's energies count from the lowest, in DFT, of a few forms of the layer alone, among them any lower one that it had itself made. These reactions were searched, unless a note says otherwise: the sort that is fastest on the clean face and up to two others, at the roomiest places that the layer leaves, and the likeliest of a few sorts of attack on the inhibitor. For each, the precursor was lowered into the layer from up to 32 starts, held with its bonds half made, and annealed. The lowest structures were climbed to saddles, or scanned along those bonds. Where the top was low, the precursor was also drawn back out by stages, to look for a higher point on its way in. DFT then converged the best path's top and its products, but didn't follow the path between them. A saddle has a negative curvature in DFT along the reacting bonds, and may have soft unstable motions besides. Where none was reached, the top is a structure that springs held, without the springs' energy, which can lie above or below the true saddle. Where the way in has a top too, the values are for the one whose free energy at 500 K is estimated to be higher, and each rate takes whichever is higher by its own method and temperature. A second learned potential also annealed some of the best structures, and its structure is used where DFT found that clearly lower. A lower pose or path, or another reaction altogether, may exist.", "states": "All of these are r²SCAN+rVV10's, unless a key names another method. An atom's number is its place in the cell, and a bonded neighbour is any atom within about 1.3 times the sum of the covalent radii, which at a saddle can be a mere contact. Energies count from the surface before the step, with any arriving gas far away. A slab's gap and edges are those of the whole thin slab at its k-points, surface states and underside included, so they aren't the material's own. The dipole is the whole cell's, and is positive where its positive end is on top. The room above a site is the mean distance to the inhibitors' nearest heavy atom from points 1.5, 3 and 4.5 Å above it, each counted up to 6 Å. Positions are those of the precursor and the atoms that hold it, with the vacuum along +z.", "rates": "Rates are by transition-state theory, from each named method's energies on r²SCAN+rVV10's structures, with a value for each temperature. The spread is the range of the methods' logarithms. rev-vdW-DF2 and optB88-vdW are close kin, so their agreement shows little. Gases are ideal, with their translation, rigid rotation, symmetry number and spin. Vibrations from the clean face are r²SCAN+rVV10's harmonic ones for the same sort of state without the inhibitor, so they leave out any entropy that crowding takes. Estimated vibrations come from a rule of ours, which turns a gas's rigid motions into soft vibrations and is fitted to calculated ones, so their prefactors are only typical ones. On 919 calculated states, most of them outside that fit, it misses the free energy's thermal part by 12% on average (about 13-fold in a rate at 280 °C), and by far more with bulky ligands, so it's shifted to match a like calculated state where there is one. Every site is taken to cover 0.2 nm², to match the calculated one, to ignore its neighbours and to trap each molecule that strikes it while it's empty. Desorption follows from that by detailed balance. “At once” marks a constant over kT/h, about 10¹³ s⁻¹, where this theory fails and no spread is given. A reaction's rate is how fast an unreacted site is converted for good, if that were its only reaction. A product can fall back until its by-product leaves, or until a further step uses it up, which is assumed to take a second. Only the time that a site spends unreacted is counted, so a rate can exceed that step's. The rate includes the wait for a molecule, so it can't exceed the collisions, and methods that all reach that limit may still differ on the barrier. Tunnelling, other conformers and a weakly bound molecule's free gliding are left out, so the spread isn't the whole error. These are single steps on an ideal face, and not rates of growth."}, "known_errors": ["This method's transition states missed our check against measurements: r²SCAN+rVV10 put 18 of 19, mostly of small molecules on silicon and metals, lower against the gas than experiments do, and was off by 0.38 eV on average (76% of their mean size, or 3.7 decades in a rate at 250 °C), and rev-vdW-DF2 by 0.30 eV (59%). A second check judged r²SCAN+rVV10's mean errors by pass marks that we fixed beforehand. Its measurements are mostly of small molecules, and its desorptions mostly of weakly bound ones, near 200 K. The 55 free-energy barriers to desorption from metals were 22% off, mostly too high, which passes, but is no better than guessing one value for all (rev-vdW-DF2 was 30% off, mostly too low, and misses). Without Au and Ag r²SCAN+rVV10's error is 32%, which would miss. The 31 on bare oxides and graphite were 18% off, which passes (rev-vdW-DF2 was 29% off, and misses). The 20 prefactors of desorption were 1.5 decades off, mostly too high, which only just passes, but is no better than guessing one value for all. The 16 free-energy barriers to a first reaction on metals were 26% off, mostly too low, which misses (rev-vdW-DF2 was 26% off, mostly too low, and misses). The 14 free-energy barriers to a layer's decomposition on metals were 51% off, mostly too high, which misses, and is no better than guessing one value for all (rev-vdW-DF2 was 50% off, and misses). The worst was four times too high, in a perfect layer that left its fragments no free site, and 3 more layers gave no value. The 10 chances that a precursor reacts at a collision were 4.2 decades off, too high in 8, which misses, and is no better than guessing one value for all (rev-vdW-DF2 was 4.0 decades off, too high in 8, and misses). About half of those references are our estimates from the dose that saturates a face, whereas the calculation is for its best site. The 12 chances that H₂ or CH₄ reacts at a collision with a metal were 1.6 decades off, too high in 12, which passes (rev-vdW-DF2 was 1.0 decades off, too high in 10, and passes). The 43 full layers' densities were 27% off, which misses. On metals the outcome was right for 42 of 43 molecules that react on heating, and 18 of 27 that leave whole, which misses. Another 5 of its slowest cases hadn't ended. No rate was checked for a precursor of Mo, Ru or Hf, on a native oxide, or for any precursor on a layer.", "The layer is one packing in a small periodic cell, on an ideal slab, and a missing molecule repeats in every cell. A real layer has a range of gaps, and boundaries and dirt, and can spread aside to make room. A co-reactant can also change it, as by hydrolysing a silane's remaining ligands. So these numbers don't say whether a real film grows. No barrier in a layer has been checked against a measurement.", "Forty cases on layers were searched again, from another seed and with twice the effort. In r²SCAN+rVV10, 76 bound states moved by 0.06 eV on average (5% of the binding), and three were lower by 0.2 to 0.9 eV. 126 reactions' tops moved by 0.15 eV (13% of their mean distance from the gas's level): 12 were lower by 0.2 to 1.3 eV, and 14 higher by 0.2 to 1.0. So the fastest rate at 250 °C moved over a hundredfold on 17 of 75 faces. Both searches share their potentials and their rules for sites, and can miss the same path.", "Outside the rates, energies are electronic ones, extrapolated to no smearing, with no zero-point, thermal or entropy terms and no spin–orbit coupling. They hold for this slab and coverage, and the slab's size wasn't varied for this case.", "These are calculated steps on ideal slabs, and no forecast of whether or where a film grows, even where the methods agree. A rule that we built on such steps called 22 of 50 published cases of selective deposition rightly (44%), where always saying “no selectivity” gets 25.", "The SiOCH slab may not be in its lowest form. "], "doubts": ["This is one patch of 1.5 nm² of one glass, whose sites differ from each other and from other patches'. It has strained small rings, and hollows about 5 Å deep. Its methyls are all on top, where a real low-k film also has them inside, and often pores."], "on_the_full_layer": {"the_layer_alone": {"room_above_the_roomiest_site_Å": 6.0, "gap_eV": {"r²SCAN+rVV10": 5.81, "HSE06-D3(BJ)": 6.68}, "band_edges_from_the_vacuum_eV": {"r²SCAN+rVV10": {"highest_filled": -7.05, "lowest_empty": -1.24}, "HSE06-D3(BJ)": {"highest_filled": -7.72, "lowest_empty": -1.04}}, "dipole_e_Å": 0.0}, "binding": {"value": {"quantity": "adsorption energy of the whole precursor, which is negative where it binds", "eV": {"r²SCAN+rVV10": -0.52, "HSE06-D3(BJ)": -0.73, "optB88-vdW": -0.71, "rev-vdW-DF2": -0.45, "ωB97M-V": -0.59}, "agreement": "The slab's 5 methods with dispersion agree on the sign, and span 0.28 eV, or 54% of r²SCAN+rVV10's value."}, "held_by": "no bond or hydrogen bond, going by distances", "shortest_distances_Å": {"its Cl to the face's H": 2.76}, "height_of_its_Ta_above_the_undisturbed_layer's_highest_heavy_atom_Å": -0.5, "bader_charge_of_the_bound_molecule_e": 0.01}, "reactions": [{"sort": "exchange of its Cl with the face's O–H", "equation": "O–H* + TaCl₅ → O–TaCl₄* + HCl"}, {"sort": "an attack across the Si–O bond that anchors the inhibitor", "equation": "O–[C₃H₉Si]* + TaCl₅ → O–TaCl₄* + [C₃H₉Si]Cl", "outcome": "DFT converged a saddle, which in the learned potential leads from the whole precursor to the products. On the way in between the inhibitors, the potential found no hump that lay above both its own top of the reaction and a level 1.1 eV under the gas.", "values": [{"quantity": "energy of the saddle, from the layer and the gas apart", "eV": {"r²SCAN+rVV10": 1.18, "HSE06-D3(BJ)": 1.16, "optB88-vdW": 1.01, "rev-vdW-DF2": 1.26, "ωB97M-V": 0.99}, "agreement": "The slab's 5 methods with dispersion agree on the sign, and span 0.27 eV, or 23% of r²SCAN+rVV10's value."}, {"quantity": "barrier, from the bound precursor to the saddle", "eV": {"r²SCAN+rVV10": 1.7, "HSE06-D3(BJ)": 1.88, "optB88-vdW": 1.72, "rev-vdW-DF2": 1.71, "ωB97M-V": 1.58}, "agreement": "The slab's 5 methods with dispersion span 0.30 eV, or 18% of r²SCAN+rVV10's value."}, {"quantity": "reaction energy with all the products on the surface, from the layer and the gas apart", "eV": {"r²SCAN+rVV10": -0.73, "HSE06-D3(BJ)": -0.91, "optB88-vdW": -0.85, "rev-vdW-DF2": -0.61, "ωB97M-V": -0.86}, "agreement": "The slab's 5 methods with dispersion agree on the sign, and span 0.30 eV, or 41% of r²SCAN+rVV10's value."}, {"quantity": "reaction energy with its last product in the gas, from the layer and the gas apart", "eV": {"r²SCAN+rVV10": -0.18, "HSE06-D3(BJ)": -0.28, "optB88-vdW": -0.15, "rev-vdW-DF2": -0.15, "ωB97M-V": -0.23}, "agreement": "The slab's 5 methods with dispersion agree on the sign, and span 0.13 eV, or 72% of r²SCAN+rVV10's value."}], "states": [{"state": "the reaction's top", "energy_eV": 1.18, "lengths_Å": {"Si109–Cl123": 2.51, "Ta122–O106": 2.13, "Si109–O106": 2.31, "Ta122–Cl123": 2.43}, "height_of_its_Ta_above_the_undisturbed_layer's_highest_heavy_atom_Å": -0.5, "bonded_neighbours_Å": {"O106": "Si71 1.66, Ta122 2.13", "Si109": "C110 1.85, C114 1.85, C118 1.86, Cl123 2.51", "Ta122": "O106 2.13, Cl126 2.30, Cl127 2.31, Cl125 2.31, Cl124 2.34, Cl123 2.43", "Cl123": "Ta122 2.43, Si109 2.51"}, "bader_charges_e": {"O106": -1.52, "Si109": 2.86, "Ta122": 2.67, "Cl123": -0.62}, "gap_eV": {"r²SCAN+rVV10": 3.45, "HSE06-D3(BJ)": 4.33}, "dipole_e_Å": -0.49}, {"state": "the products on the surface", "energy_eV": -0.73, "lengths_Å": {"Si109–Cl123": 2.14, "Ta122–O106": 1.88, "Si109–O106": 4.86, "Ta122–Cl123": 2.78}, "height_of_its_Ta_above_the_undisturbed_layer's_highest_heavy_atom_Å": -0.7, "bonded_neighbours_Å": {"O106": "Si71 1.62, Ta122 1.88", "Si109": "C110 1.85, C118 1.85, C114 1.86, Cl123 2.14", "Ta122": "O106 1.88, Cl127 2.27, Cl125 2.32, Cl124 2.34, Cl126 2.35, Cl123 2.78", "Cl123": "Si109 2.14, Ta122 2.78"}, "bader_charges_e": {"O106": -1.41, "Si109": 2.93, "Ta122": 2.71, "Cl123": -0.76}, "gap_eV": {"r²SCAN+rVV10": 3.47, "HSE06-D3(BJ)": 4.39}, "dipole_e_Å": -0.4}, {"state": "the surface without what leaves", "energy_eV": -0.18, "lengths_Å": {"Ta122–O106": 1.84}, "height_of_its_Ta_above_the_undisturbed_layer's_highest_heavy_atom_Å": -1.0, "bonded_neighbours_Å": {"O106": "Si71 1.64, Ta122 1.84", "Ta122": "O106 1.84, Cl126 2.27, Cl127 2.29, Cl124 2.33, Cl125 2.34"}, "bader_charges_e": {"O106": -1.37, "Ta122": 2.69}, "gap_eV": {"r²SCAN+rVV10": 3.72, "HSE06-D3(BJ)": 4.62}, "dipole_e_Å": -0.4}], "positions_Å": {"the reaction's top": "Si71 10.30 0.70 14.61; O106 11.06 0.80 16.08; Si109 13.09 1.76 16.61; C110 14.48 0.60 16.21; C114 12.84 2.81 15.12; C118 13.40 2.92 18.04; Ta122 10.17 0.06 17.87; Cl123 12.54 0.08 18.39; Cl124 9.94 2.34 18.38; Cl125 10.37 -2.04 16.91; Cl126 10.05 -0.66 20.05; Cl127 7.87 -0.11 17.71"}}], "rates": {"celsius": [250, 400, 550], "gas_pressure_Pa": 10, "log10_collisions_with_a_site_per_second": [4.1, 4.0, 4.0], "the_whole_molecule": {"vibrations": "estimated", "entropy_of_adsorption_J_per_mol_K_at_400_C_and_1_bar": -170, "desorption": {"log10_rate_constant_per_second": {"r²SCAN+rVV10": ["at once", "at once", "at once"], "rev-vdW-DF2": ["at once", "at once", "at once"], "optB88-vdW": [11.2, 12.5, 13.2], "HSE06-D3(BJ)": [11.1, 12.3, 13.1], "ωB97M-V": [12.3, "at once", "at once"]}}, "log10_share_of_sites_taken_if_it_did_not_react": {"r²SCAN+rVV10": [-9.0, -9.9, -10.4], "rev-vdW-DF2": [-9.6, -10.4, -10.8], "optB88-vdW": [-7.1, -8.4, -9.2], "HSE06-D3(BJ)": [-7.0, -8.3, -9.1], "ωB97M-V": [-8.3, -9.3, -9.9], "spread": [2.6, 2.1, 1.7]}}, "reactions": [{"equation": "O–H* + TaCl₅ → O–TaCl₄* + HCl"}, {"equation": "O–[C₃H₉Si]* + TaCl₅ → O–TaCl₄* + [C₃H₉Si]Cl, where the inhibitor's group is in square brackets", "vibrations": "estimated", "over_its_transition_state_from_the_bound_molecule": {"log10_prefactor_per_second_at_400_C": 12.2, "arrhenius_activation_energy_eV_at_400_C": {"r²SCAN+rVV10": 1.62, "rev-vdW-DF2": 1.63, "optB88-vdW": 1.64, "HSE06-D3(BJ)": 1.8, "ωB97M-V": 1.5}, "log10_rate_constant_per_second": {"r²SCAN+rVV10": [-3.4, 0.0, 2.2], "rev-vdW-DF2": [-3.5, 0.0, 2.2], "optB88-vdW": [-3.7, -0.1, 2.1], "HSE06-D3(BJ)": [-5.2, -1.3, 1.1], "ωB97M-V": [-2.3, 0.9, 3.0], "spread": [2.9, 2.2, 1.9]}}, "log10_reverse_rate_constant_per_second": {"r²SCAN+rVV10": [-5.7, -1.5, 1.2], "rev-vdW-DF2": [-5.3, -1.2, 1.5], "optB88-vdW": [-5.3, -1.2, 1.5], "HSE06-D3(BJ)": [-7.2, -2.7, 0.2], "ωB97M-V": [-5.2, -1.1, 1.5], "spread": [2.0, 1.6, 1.3]}, "desorption_of_its_by_product": {"log10_rate_constant_per_second": {"r²SCAN+rVV10": ["at once", "at once", "at once"], "rev-vdW-DF2": ["at once", "at once", "at once"], "optB88-vdW": [11.6, "at once", "at once"], "HSE06-D3(BJ)": [12.3, "at once", "at once"], "ωB97M-V": [12.3, "at once", "at once"]}}, "log10_chance_that_a_colliding_molecule_reacts_before_it_leaves": {"r²SCAN+rVV10": [-16.5, -13.9, -12.1], "rev-vdW-DF2": [-17.2, -14.4, -12.6], "optB88-vdW": [-14.9, -12.6, -11.1], "HSE06-D3(BJ)": [-16.2, -13.7, -12.0], "ωB97M-V": [-14.6, -12.4, -11.0], "spread": [2.6, 2.0, 1.6]}, "log10_rate_per_site_per_second_if_it_were_the_only_reaction": {"r²SCAN+rVV10": [-12.4, -9.8, -8.1], "rev-vdW-DF2": [-13.1, -10.4, -8.6], "optB88-vdW": [-10.8, -8.6, -7.1], "HSE06-D3(BJ)": [-12.2, -9.6, -8.0], "ωB97M-V": [-10.6, -8.4, -7.0], "spread": [2.5, 2.0, 1.6]}}]}}, "run_times": ["annealing of the layer with the learned potential PET-MAD and D3(BJ) (121 atoms): 353 s on 16 vCPUs (AMD EPYC).", "search for the precursor's poses on the layer with the learned potential PET-MAD and D3(BJ) (127 atoms): 435 s on 16 vCPUs (Intel Xeon).", "search for the precursor's reaction in the layer with the learned potential PET-MAD and D3(BJ), 2 runs (127 atoms): 2,183 to 2,539 s each on 16 vCPUs (AMD EPYC, Intel Xeon).", "r²SCAN+rVV10 relaxation of a molecule in the DFT code, with the learned potential PET-MAD choosing the steps, 3 runs (2 to 14 atoms): 15 to 28 s each on 8 vCPUs (AMD EPYC).", "r²SCAN+rVV10 single point of a molecule in the DFT code, with a search for lower electronic states, 3 runs (2 to 14 atoms): 16 to 275 s each on 8 vCPUs (AMD EPYC, Intel Xeon).", "r²SCAN+rVV10 relaxation, with the learned potential PET-MAD choosing the steps, 9 runs (113 to 127 atoms): 27 to 194 s each on 16 vCPUs (AMD EPYC, Intel Xeon).", "anneals by molecular dynamics, and relaxations with a learned potential, and not DFT, 3 runs (127 atoms): 54 to 178 s each on one shared H100.", "r²SCAN+rVV10 single point, with a search for lower electronic states, 8 runs (113 to 127 atoms): 81 to 268 s each on 16 vCPUs (AMD EPYC, Intel Xeon).", "r²SCAN+rVV10 search for a saddle in the DFT code, with the learned potential PET-MAD choosing the steps, 2 runs (127 atoms): 93 to 183 s each on 16 vCPUs (Intel Xeon).", "rev-vdW-DF2 single point, with a search for lower electronic states (121 atoms): 69 s on 16 vCPUs (Intel Xeon).", "optB88-vdW single point, with a search for lower electronic states (121 atoms): 55 s on 16 vCPUs (AMD EPYC).", "HSE06-D3(BJ) single point, with a search for lower electronic states (121 atoms): 25 s on one H200.", "ωB97M-V single point, with a search for lower electronic states (121 atoms): 34 s on one H200.", "rev-vdW-DF2 single point of a molecule in the DFT code, with a search for lower electronic states, 3 runs (2 to 14 atoms): 15 to 67 s each on 8 vCPUs (AMD EPYC, Intel Xeon).", "optB88-vdW single point of a molecule in the DFT code, with a search for lower electronic states, 3 runs (2 to 14 atoms): 11 to 75 s each on 8 vCPUs (AMD EPYC, Intel Xeon).", "HSE06-D3(BJ) single point of a molecule in the DFT code, with a search for lower electronic states, 3 runs (2 to 14 atoms): 14 to 95 s each on 8 vCPUs (AMD EPYC, Intel Xeon).", "ωB97M-V single point of a molecule in the DFT code, with a search for lower electronic states, 3 runs (2 to 14 atoms): 35 to 248 s each on 8 vCPUs (AMD EPYC, Intel Xeon).", "rev-vdW-DF2 single points on 7 structures in the DFT code, with a search for lower electronic states (127 atoms): 293 s on 16 vCPUs (AMD EPYC).", "optB88-vdW single points on 7 structures in the DFT code, with a search for lower electronic states (127 atoms): 328 s on 16 vCPUs (AMD EPYC).", "HSE06-D3(BJ) single points on 7 structures in the DFT code, with a search for lower electronic states (127 atoms): 4,116 s on 16 vCPUs (Intel Xeon).", "ωB97M-V single points on 7 structures in the DFT code, with a search for lower electronic states (127 atoms): 3,506 s on 16 vCPUs (AMD EPYC)."]}